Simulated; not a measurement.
{"formula": "Mo4P3", "space_group": "Pnma", "property": "optical response and colour of a metal", "method": {"name": "r²SCAN", "program": "dft", "known_error": "In our tests on 21 metals, its reflectance near 633 nm missed the measured one by 4 percentage points in the median, but by 19 to 28 in copper, TiN and AuAl₂, and in an earlier test by 38 in VN."}, "notes": ["The spectrum is that of independent particles, without local fields or spin–orbit coupling. The free electrons' damping isn't calculated, but taken as 0.1 eV. The transitions between bands are smeared by 0.1 eV, and their lifetimes, which would smooth peaks and dips, are left out.", "A reflectance is a flat surface's at normal incidence, and the colour is that of its mirror reflection in daylight. They and ε are means over polarisations. The film is free-standing and has that mean ε, and the sunlight is AM1.5G. The sphere is far smaller than the wavelength, and a value for a range is a mean over photon energy.", "The lowest plasmon is taken as the first energy at which ε₁ rises through zero with an ε₂ under 2, or under 5 if that zero is sharp. The strongest peak of energy loss can lie far higher. Over 8 eV ε₁ often grazes zero, so the plasmon can be many eV wide, and another zero could have counted. Its energy hasn't been tested against measurement."], "values": {"unscreened_plasma_energy_of_free_electrons_eV": 2.61, "least_unscreened_plasma_energy_over_polarisations_eV": 1.22, "polarisation_of_plasmon_and_onset": "along b", "lowest_plasmon_eV": 22.97, "interband_onset_eV": null, "reflectance_percent": {"450 nm": 53, "550 nm": 53, "633 nm": 55, "650 nm": 55}, "permittivity_at_633_nm": {"ε1": 4.6, "ε2": 24}, "interband_ε2": {"0.5 eV": 74, "0.75 eV": 54, "1 eV": 42, "1.25 eV": 37, "1.5 eV": 31, "2 eV": 24, "3 eV": 18, "5 eV": 12}, "colour_CIELAB": {"L*": 78, "a*": 1, "b*": 1, "C*": 1}, "sunlight_absorbed_by_an_opaque_piece_percent": 42, "daylight_through_a_10_nm_film_percent": 19, "width_of_hyperbolic_range_eV": 0.0, "absorption_of_a_small_sphere_in_water_um2_per_um3": {"400 to 700 nm": 11, "700 to 1350 nm": 4.1}, "mean_interband_ε2_from_800_to_2500_nm": 46}, "structure": {"cell": {"a": 12.444, "b": 3.169, "c": 20.389}, "sites": [["Mo", "4c", 0.0086, 0.25, 0.1721], ["Mo", "4c", 0.0951, 0.25, 0.5338], ["Mo", "4c", 0.1198, 0.25, 0.3107], ["Mo", "4c", 0.1961, 0.25, 0.7728], ["Mo", "4c", 0.2981, 0.25, 0.6134], ["Mo", "4c", 0.2976, 0.25, 0.9152], ["Mo", "4c", 0.3841, 0.25, 0.1464], ["Mo", "4c", 0.401, 0.25, 0.4725], ["P", "4c", 0.0175, 0.25, 0.7253], ["P", "4c", 0.0415, 0.25, 0.4196], ["P", "4c", 0.1988, 0.25, 0.2046], ["P", "4c", 0.2462, 0.25, 0.0275], ["P", "4c", 0.32, 0.25, 0.3628], ["P", "4c", 0.4824, 0.25, 0.581]], "relaxed_in": "r²SCAN", "starting_structure": "a measured one from the Crystallography Open Database"}, "ground_state": {"method": "r²SCAN", "program": "dft", "energy_above_hull_meV_per_atom": 23, "magnetic_order": "none"}, "notes_on_the_results": {"notes": ["The free electrons' plasma energy is 2.61 eV (1.3 along a, 4.2 along b and 1.2 along c). The plasmon is given for light polarised along b, where the crystal conducts best. That polarisation's ε₁ first rises through zero at 1.99 eV, but with an ε₂ of 20 that is too damped to count as a plasmon. The lowest zero that is sharp, or has little loss, is the plasmon at 22.97 eV.", "For light polarised along b, the ε₂ of the transitions between bands is already over 1 at 0.3 eV, the lowest energy that is looked at, so no onset is given. A clear window, in which it stays under 1 just above the plasmon, is looked for only where the plasmon lies under 5 eV.", "At 633 nm, by axis, ε is 5.6 + 27i along a, −0.54 + 21i along b and 8.7 + 26i along c.", "The absorption of a small sphere of it in water has no strong, clear peak between 0.5 and 5 eV, but rises to 41 μm² per μm³ by 5 eV. The sphere's plasmon needs ε₁ near −3.5 and a small ε₂.", "From 0.3 eV, the lowest energy that is looked at, to 1.99 eV, ε₁ is negative for one polarisation and positive for another, and that is the widest of several such stretches. But to count as hyperbolic it has to be larger in size than ε₂ in both, and no such range is 0.05 eV wide. Within that stretch it comes nearest at 0.30 eV, where ε is 43 + 130i along a, −160 + 172i along b and 21 + 132i along c."]}, "run_times": {"this_property": ["r²SCAN single point with independent-particle optics (56 atoms, 84 k-points, 42-point k-mesh for the optics, 697 bands, k·p interpolation between the k-points): 5.2 min on 16 vCPUs (AMD EPYC)."]}}